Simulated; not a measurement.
{"material": "amorphous In₅₆Zn₂₃Sn₂₁ oxide", "family": "amorphous oxide semiconductors", "design": {"base": "In", "second": "Zn", "second_percent": 23, "third": "Sn", "third_percent": 21, "fourth": null, "fourth_percent": 0}, "nominal_atomic_percent": {"In": 22.49, "O": 59.84, "Sn": 8.43, "Zn": 9.24}, "method": "One cell of this glass, which learned potentials quenched from the melt and DFT then relaxed. One cell's values scatter about the glass's. Springs kept the hot anions from pairing. So fast a quench leaves more disorder than a real glass has, and the composition may really crystallise or unmix. VASP then calculated the cells in r²SCAN+rVV10 at one k-point, without spin. A cell counts as relaxed if no force is over 0.15 eV/Å. A learned potential proposes how the ions follow a strain or a field, and directions in which it slides are pinned. That can leave one cell's modulus a fifth too high. The moduli are Voigt's averages, an upper bound. Neighbours are counted within 1.32 times the cation's usual distance to its three nearest anions, and their means are over the cations. The mean bond length averages each kind of bond's median. The formation energy is from the elements' crystals and molecules, whose runs had their own cutoff and k-meshes, with no correction. The electrons' responses are plain r²SCAN's. The spectrum is of independent electrons on a finer mesh, with the empty bands raised by HSE06's shift. Tauc's line is fitted where α is 30,000 to 200,000 per cm, and no gap is given where it ends well below the cells' lowest transitions. The index is at 633 nm, from ε∞ in a finite field, with that spectrum's dispersion.", "check_against_measurements": {"summary": "Against measurements on dense films and bulk glasses of oxides and oxynitrides, this method's mean error, and its root-mean-square error in a change, were: density 1% low and 5% (45 cases); Young's modulus 18% low and 21% (29 cases); index 1% high and 3% (34 cases); dielectric constant κ 3% low and 37% (76 cases); Tauc gap 13% low and 23% (31 cases, and 1 with no value). Over amorphous materials of all sorts, they were 1% high and 2% for 50 bond lengths, and 1% high and 13% for 53 coordination numbers. No formation energy or thermal conductivity was compared.", "properties": {"density": {"bar": "met", "least_change_taken_as_resolved": "12%"}, "Young's modulus": {"bar": "missed, with an error in a change of 21% (23% among films), against a bar of 11% and 64% for predicting no change", "least_change_taken_as_resolved": "26%"}, "refractive index": {"bar": "missed, with an error in a change of 4.1% among films, against a bar of 3.5% and 19% for predicting no change", "least_change_taken_as_resolved": "7%"}, "dielectric constant κ": {"bar": "missed, with an error in a change of 37% (45% among films), against a bar of 15% and 90% for predicting no change", "least_change_taken_as_resolved": "57%"}, "mean bond length": {"bar": "missed, with an error in a change of 2.7% among films, against a bar of 2% and 22% for predicting no change", "least_change_taken_as_resolved": "4%"}, "mean coordination number": {"bar": "missed, with an error in a change of 13% (15% among films), against a bar of 10% and 69% for predicting no change", "least_change_taken_as_resolved": "17%"}}}, "atoms_in_the_cell": {"In": 22, "O": 58, "Sn": 8, "Zn": 9}, "density_g_per_cm3": 6.694, "youngs_modulus_gpa": 102.067, "mean_coordination": 5.385, "mean_bond_length_angstrom": 2.113, "formation_energy_ev_per_atom": -1.7, "bulk_modulus_gpa": 89.739, "shear_modulus_gpa": 38.944, "failures": [], "structure_from_the_learned_potential": {"cubic_cell_side_angstrom": 10.75, "positions_angstrom": {"In": [[1.397, 1.785, 0.609], [4.721, 9.454, 7.475], [3.434, 3.96, 9.78], [6.162, 3.951, 7.053], [9.019, 4.957, 4.933], [7.883, 2.059, 3.785], [4.713, 7.287, 4.11], [8.473, 1.11, 0.232], [9.315, 3.924, 1.57], [7.642, 0.778, 7.312], [1.815, 0.558, 8.4], [4.593, 0.808, 4.713], [6.423, 3.938, 0.305], [0.413, 6.728, 2.218], [1.84, 3.53, 7.074], [10.252, 10.612, 5.863], [10.554, 6.625, 7.672], [3.972, 6.17, 7.498], [10.127, 10.158, 2.526], [7.219, 9.542, 4.633], [7.588, 7.302, 2.274], [0.656, 2.318, 3.672]], "O": [[7.681, 2.928, 7.934], [6.199, 5.984, 7.59], [5.885, 8.882, 3.124], [3.496, 1.781, 0.13], [0.77, 8.669, 1.615], [1.686, 3.92, 0.21], [3.232, 8.038, 8.149], [7.225, 3.809, 5.15], [8.699, 8.814, 3.41], [5.609, 0.747, 7.534], [9.284, 9.84, 0.609], [0.431, 9.303, 4.433], [2.323, 2.806, 2.479], [0.814, 7.515, 9.557], [0.568, 2.42, 8.454], [6.519, 6.311, 3.72], [5.397, 3.326, 9.252], [9.417, 1.612, 6.543], [9.89, 5.013, 8.893], [8.49, 0.192, 9.098], [4.046, 5.251, 3.505], [0.699, 7.256, 5.991], [9.999, 5.721, 0.748], [7.233, 3.584, 2.288], [4.444, 4.096, 1.035], [3.648, 10.419, 8.977], [8.804, 6.707, 6.153], [4.249, 0.178, 2.531], [8.792, 7.576, 8.789], [4.852, 2.609, 3.802], [6.113, 0.701, 10.715], [9.785, 0.864, 4.009], [2.182, 5.146, 8.376], [1.197, 5.137, 3.179], [8.319, 3.194, 10.565], [3.716, 8.899, 0.646], [2.882, 8.354, 3.599], [9.614, 3.448, 3.615], [6.808, 8.573, 0.639], [1.066, 0.045, 10.232], [10.482, 4.385, 6.418], [4.286, 6.214, 9.782], [3.498, 7.197, 5.762], [6.299, 8.576, 8.701], [3.138, 2.266, 8.265], [4.17, 4.274, 6.499], [10.197, 1.998, 1.363], [7.106, 5.966, 0.39], [2.036, 2.583, 5.251], [1.36, 0.399, 2.411], [6.72, 0.762, 5.04], [8.436, 9.557, 6.422], [7.493, 0.569, 2.223], [9.356, 6.355, 3.336], [1.14, 9.995, 6.956], [6.006, 8.41, 5.951], [3.623, 10.114, 5.736], [2.208, 6.424, 0.884]], "Sn": [[4.736, 1.3, 9.314], [9.62, 3.215, 7.848], [2.825, 7.639, 10.08], [5.927, 10.182, 1.54], [2.581, 9.615, 2.121], [2.087, 8.666, 5.562], [2.737, 4.764, 1.982], [7.381, 7.621, 7.243]], "Zn": [[4.137, 2.155, 1.952], [9.896, 7.756, 4.746], [7.99, 9.225, 9.816], [0.097, 9.155, 10.433], [3.489, 3.8, 4.698], [5.987, 4.442, 3.565], [0.728, 5.367, 10.133], [5.892, 7.227, 10.165], [8.668, 6.021, 10.031]]}}, "structure_relaxed_by_dft": {"cubic_cell_side_angstrom": 10.738, "positions_angstrom": {"In": [[1.392, 1.785, 0.61], [4.71, 9.443, 7.459], [3.43, 3.962, 9.784], [6.155, 3.949, 7.026], [9.038, 4.931, 4.938], [7.87, 2.056, 3.771], [4.713, 7.28, 4.11], [8.444, 1.111, 0.226], [9.32, 3.929, 1.564], [7.623, 0.786, 7.282], [1.812, 0.543, 8.4], [4.584, 0.825, 4.726], [6.425, 3.932, 0.293], [0.414, 6.739, 2.226], [1.828, 3.517, 7.075], [10.24, 10.585, 5.86], [10.554, 6.642, 7.676], [3.967, 6.165, 7.495], [10.101, 10.162, 2.512], [7.209, 9.539, 4.602], [7.587, 7.28, 2.256], [0.661, 2.31, 3.687]], "O": [[7.665, 2.929, 7.912], [6.196, 5.982, 7.567], [5.867, 8.863, 3.11], [3.489, 1.789, 0.129], [0.77, 8.674, 1.617], [1.675, 3.923, 0.223], [3.224, 8.033, 8.15], [7.229, 3.796, 5.137], [8.69, 8.791, 3.387], [5.587, 0.761, 7.504], [9.265, 9.828, 0.599], [0.431, 9.289, 4.425], [2.33, 2.808, 2.49], [0.819, 7.508, 9.545], [0.569, 2.411, 8.506], [6.516, 6.303, 3.709], [5.393, 3.326, 9.24], [9.431, 1.595, 6.562], [9.879, 5.02, 8.871], [8.457, 0.211, 9.078], [4.034, 5.259, 3.503], [0.705, 7.227, 5.978], [9.993, 5.736, 0.747], [7.232, 3.566, 2.267], [4.449, 4.101, 1.044], [3.651, 10.402, 8.978], [8.807, 6.677, 6.153], [4.241, 0.186, 2.543], [8.794, 7.589, 8.772], [4.866, 2.618, 3.808], [6.094, 0.71, 10.705], [9.751, 0.853, 4.017], [2.175, 5.141, 8.376], [1.176, 5.122, 3.17], [8.328, 3.199, 10.531], [3.729, 8.908, 0.663], [2.88, 8.338, 3.592], [9.615, 3.435, 3.609], [6.796, 8.562, 0.627], [1.089, 0.024, 10.243], [10.496, 4.33, 6.417], [4.283, 6.201, 9.772], [3.497, 7.194, 5.763], [6.29, 8.57, 8.678], [3.13, 2.263, 8.255], [4.158, 4.272, 6.492], [10.173, 1.982, 1.355], [7.103, 5.959, 0.389], [2.052, 2.553, 5.257], [1.352, 0.416, 2.431], [6.716, 0.765, 5.042], [8.42, 9.527, 6.408], [7.463, 0.557, 2.222], [9.344, 6.33, 3.333], [1.138, 9.966, 6.958], [5.993, 8.405, 5.926], [3.6, 10.115, 5.73], [2.22, 6.435, 0.899]], "Sn": [[4.73, 1.304, 9.296], [9.612, 3.196, 7.875], [2.834, 7.642, 10.081], [5.891, 10.157, 1.525], [2.574, 9.62, 2.134], [2.081, 8.652, 5.55], [2.732, 4.767, 1.985], [7.378, 7.621, 7.216]], "Zn": [[4.148, 2.163, 1.955], [9.878, 7.742, 4.739], [7.974, 9.218, 9.785], [0.087, 9.134, 10.42], [3.483, 3.805, 4.691], [5.988, 4.435, 3.552], [0.726, 5.363, 10.113], [5.893, 7.219, 10.143], [8.668, 6.037, 10.017]]}}, "run_times": ["melt and quench on the learned potential PET-MAD-S 1.6 (with VASP's single points, to correct its pressure), 6 runs (97 to 100 atoms): 3,061 to 6,660 s each on 16 vCPUs (AMD EPYC, Intel Xeon).", "r²SCAN+rVV10 relaxation in VASP, 6 runs (97 to 100 atoms): 738 to 4,031 s each on 16 vCPUs (AMD EPYC, Intel Xeon).", "r²SCAN response to a field in VASP, 4 runs (97 to 100 atoms): 1,605 to 4,028 s each on 16 vCPUs (AMD EPYC, Intel Xeon).", "r²SCAN+rVV10 force constants in VASP, 4 runs (97 to 100 atoms): 1,642 to 2,267 s each on 16 vCPUs (AMD EPYC, Intel Xeon).", "r²SCAN+rVV10 elastic constants in VASP, 6 runs (97 to 100 atoms): 2,150 to 4,998 s each on 16 vCPUs (AMD EPYC, Intel Xeon).", "HSE06 levels in VASP, 4 runs (97 to 100 atoms): 225 to 412 s each on 16 vCPUs (AMD EPYC, Intel Xeon).", "r²SCAN optical spectrum in VASP, 4 runs (97 to 100 atoms): 1,457 to 2,677 s each on 16 vCPUs (AMD EPYC)."]}